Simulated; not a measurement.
{"formula": "FeSi2", "space_group": "Cmce", "property": "infrared spectrum", "method": {"name": "r²SCAN, from the harmonic vibrations at Γ and the Born charges", "program": "dft", "known_error": "In our tests of r²SCAN on 200 measured infrared and Raman lines of 41 crystals, half of the frequencies were within 1.6% and nine in ten within 7%, soft ones worst, but no intensity was compared with a measurement."}, "notes": ["By symmetry, the optical modes are 9Ag + 9B1g + 9B2g + 9B3g, seen in Raman spectra alone; 9B1u + 9B2u + 7B3u, seen in infrared spectra alone; and 8Au, seen in neither.", "The lines are at their harmonic, transverse frequencies. Stability away from Γ wasn't calculated. Only some are described one by one, mostly the strongest. Intensities are areas, averaged over directions and for a mole of the formula as it's written. A relative one has the largest as 100, and is null where symmetry forbids the line. Brackets give the direction of the field that is absorbed. Only the main shares of the kinetic energy are given. A line with no motion named may still stretch bonds.", "The remaining notes are on the crystal's structure and ground state.", "In an intermetallic compound, boride, carbide or silicide of a transition metal, the gap in r²SCAN can be too wide as well as too narrow."], "caution": "Some of these results are doubtful; see the notes after them.", "values": {"infrared_active_lines": 25, "strongest_line_cm-1": 339, "its_intensity_km_per_mol": 1000, "total_intensity_km_per_mol": 4672, "highest_polar_longitudinal_frequency_cm-1": 516, "lines": [{"frequency_cm-1": 191, "symmetry": "B2g", "relative_intensity": null, "raman_active": true, "kinetic_energy": "Fe 60%, Si 40%"}, {"frequency_cm-1": 282, "symmetry": "B3u (∥ a)", "relative_intensity": 26, "raman_active": false, "kinetic_energy": "Si 67%, Fe 33%"}, {"frequency_cm-1": 293, "symmetry": "B1u (∥ c)", "relative_intensity": 21, "raman_active": false, "kinetic_energy": "Fe 78%, Si 22%"}, {"frequency_cm-1": 319, "symmetry": "B1u (∥ c)", "relative_intensity": 44, "raman_active": false, "kinetic_energy": "Fe 70%, Si 30%"}, {"frequency_cm-1": 330, "symmetry": "B3u (∥ a)", "relative_intensity": 89, "raman_active": false, "kinetic_energy": "Fe 70%, Si 30%", "motion": "stretches Fe–Si"}, {"frequency_cm-1": 339, "symmetry": "B2u (∥ b)", "relative_intensity": 100, "raman_active": false, "kinetic_energy": "Fe 52%, Si 48%", "motion": "stretches Fe–Si"}, {"frequency_cm-1": 371, "symmetry": "B1u (∥ c)", "relative_intensity": 51, "raman_active": false, "kinetic_energy": "Si 77%, Fe 23%"}, {"frequency_cm-1": 454, "symmetry": "B2u (∥ b)", "relative_intensity": 41, "raman_active": false, "kinetic_energy": "Si 78%, Fe 22%", "motion": "stretches Fe–Si"}, {"frequency_cm-1": 455, "symmetry": "B1u (∥ c)", "relative_intensity": 26, "raman_active": false, "kinetic_energy": "Si 84%, Fe 16%", "motion": "stretches Fe–Si"}, {"frequency_cm-1": 526, "symmetry": "Ag", "relative_intensity": null, "raman_active": true, "kinetic_energy": "Si 100%", "motion": "stretches Si–Si"}], "all_absorbing_lines_cm-1": [208, 242, 267, 275, 282, 293, 308, 309, 313, 319, 330, 339, 362, 362, 369, 371, 375, 387, 409, 449, 454, 455, 461, 492, 505], "their_relative_intensities": [0, 0, 1, 1, 26, 21, 0, 10, 13, 44, 89, 100, 16, 4, 5, 51, 5, 5, 7, 0, 41, 26, 0, 0, 1]}, "structure": {"cell": {"a": 9.814, "b": 7.704, "c": 7.755}, "sites": [["Fe", "8d", 0.2168, 0, 0], ["Fe", "8f", 0, 0.1932, 0.1878], ["Si", "16g", 0.1267, 0.0444, 0.727], ["Si", "16g", 0.1282, 0.2265, 0.4506]], "relaxed_in": "r²SCAN", "starting_structure": "a measured one from the Crystallography Open Database"}, "ground_state": {"method": "r²SCAN", "program": "dft", "energy_above_hull_meV_per_atom": 0, "magnetic_order": "none"}, "notes_on_the_results": {"notes": ["The second strongest line, at 330 cm⁻¹, is 89% as strong as the strongest, so a small error could make them change places.", "The Born charges, as means over directions and each element's atoms, are −6.65 for Fe and 3.33 for Si."]}, "run_times": {"this_property": ["r²SCAN DFPT Γ-point phonons, permittivity and Born charges with their ground state (24 atoms, 72 k-points, 480-point k-mesh for the field's response in a reduced basis): 14 min on 16 vCPUs (AMD EPYC).", "r²SCAN DFPT permittivity and Born charges with their ground state (24 atoms, 300 k-points, 3,840-point k-mesh for the field's response in a reduced basis): 32 min on 32 vCPUs (AMD EPYC).", "Together these used 21 vCPU-hours."]}}